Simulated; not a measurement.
{"film": "amorphous In–Ga–Zn oxide (In:Ga:Zn = 2:1:1)", "defect": "one H in an oxygen vacancy", "method": "Plane-wave PAW DFT in VASP 6.6.1, with the potentials In_d, Ga_d_GW, Zn, O and H, at 450 eV, in a periodic amorphous cell of about 72 metal atoms, made self-consistent at the one k-point (¼, ¼, ¼). Each run begins with a rough one in PBEsol, which in a charged cell gives a BRMIX warning, as it starts from neutral atoms. Every run is a single point at a structure that r²SCAN relaxed in our DFT code, in a cell that a learned potential had quenched. A defect's structure is a minimum from a search about one site. It needn't be the lowest there, nor its charge the stable one. The cell has one defect for about 100 O, and a uniform background cancels any charge. Its O are matched to the perfect film's by the least movement, which also names any vacant site, and a distance from the defect is from the nearest of that site and its H. r²SCAN and LAK are meta-GGAs, and HSE06 is a screened hybrid. A quadrupole coupling, as NMR sees it, is C_Q = eQV_zz/h, where V_zz is the largest principal value in size of the electric field gradient at the nucleus, with the atoms at rest and no spin. η is that tensor's asymmetry, from 0 to 1, and near 1 the sign of C_Q means little. Q is 2.85783 for ²H, −25.58 for ¹⁷O, 772 for ¹¹⁵In, 107 for ⁷¹Ga and 122 for ⁶⁷Zn, in mb (Pyykkö, Mol. Phys. 116, 1328, 2018), the last good to 8%. The cores are frozen, so their polarisation is left out. The atoms described are any H, any hydroxyl's O, the nearest metal to any H on metal and, where electrons are trapped, the nearby metal or pair of metals whose spheres gain most s electrons in r²SCAN. Beside an H, those must also match the metals that hold the electrons in our DFT code. If that leaves no O or no metal, the most changed one is added, which is that within 4 Å whose 1s level the defect moves most, up or down. In, Ga and Zn count as bonded to O within 2.65, 2.35 and 2.5 Å, and to H within 2.45, 2.2 and 2.25, and H to O within 1.3.", "film's_making": "The film is modelled by 8 cubic, periodic and stoichiometric cells of 171 atoms, with no surface and no hydrogen of their own. A learned potential cooled each from a melt, at 10 K/ps from 1,900 to 700 K, at no pressure. r²SCAN relaxed the cells to zero pressure, though a cube keeps a shear stress of about 1 GPa, and aged them: it put a vacancy (neutral, and +2) or a proton at each O, or a hydride beside each metal atom, relaxed, undid that and relaxed again, and kept any form that was over 0.04 eV lower with no O–O or metal–metal bond. A wider search can still find lower ones. A sputtered or ALD film isn't made so, and its structure may differ.", "known_errors": "Against PySCF's r²SCAN with all electrons in 11 small molecules, the gradients at In, Ga and Zn were on average 10 to 12% too small with the usual potentials, and 2 to 4% with semicore ones, which free the next s and p shells. With either they were about 4% too small at O, and 3% too large at H. In four cells of amorphous InGaZnO₄, semicore potentials raised In's by 10%, Ga's by 9% and Zn's by 4%. No value here is corrected for that. In five defects' cells with the usual potentials, a cutoff of 600 eV or four k-points moved an element's in r²SCAN by under 1% on average. No larger cell was tried, and no second code has repeated a film.", "lab_check": "Against seven measured couplings of Zn, Ga and O in crystalline oxides and hydroxides, r²SCAN's median miss was 20%, which misses our bar of 15%, LAK's 20% and HSE06's 18%. r²SCAN's were 20 to 26% too small at three Ga, 43% at the one Zn, and up to 17% too large at three O. With semicore potentials, which we tried afterwards, its median miss was 18%. We found none at In or H, or in a film.", "series": "Quadrupole couplings: single H atoms in oxygen vacancies in amorphous In–Ga–Zn oxide (In:Ga:Zn = 2:1:1)", "cell": {"name": "cell 2, site 152", "atoms_with_no_defect": "In36 Ga18 Zn18 O99", "side_Å": 13.01, "film's_density_g/cm³": 6.1}, "charge": "+1", "hydrogen_is": "H on metal", "metals_about_the_vacant_site_in_the_perfect_film": "InGa2", "atoms_within_4_Å_of_the_defect_or_described_below,_by_their_numbers_in_this_cell,_xyz_in_Å": "the vacant site: 0.15 0.08 0.04; H 170: 0.00 0.00 0.00; Ga 43: -0.78 -1.29 -0.59; In 16: -0.76 1.30 1.35; O 158: 2.41 1.11 -0.27; O 124: -2.47 0.55 0.40; O 114: 0.69 -1.95 -1.70; O 131: -0.60 -2.49 0.88; Ga 49: 1.37 1.96 -1.53; O 128: -0.02 2.78 -0.46; O 140: 0.33 1.18 -2.83; O 134: -0.67 -0.06 3.09; Zn 69: 0.15 -1.77 2.63; O 89: -2.01 -1.87 -1.78; In 30: 3.32 -0.49 0.79; O 79: 0.68 2.40 2.35; O 145: 2.49 0.12 2.64; O 153: 2.67 -2.46 0.66; In 3: 1.20 -0.66 -3.38; In 25: 0.97 -3.67 -0.16", "nuclei": [{"nucleus": "²H of atom 170", "is": "an H on metal", "neighbours_(and_how_many_O_each_metal_has)": "Ga at 1.62 Å (3 O), In at 2.02 Å (5 O); nearest O at 2.56 and 2.67 Å", "C_Q_MHz": {"r²SCAN": 0.07, "LAK": 0.073, "HSE06": 0.072}, "η": {"r²SCAN": 0.25, "LAK": 0.25, "HSE06": 0.24}}, {"nucleus": "¹⁷O of atom 124", "is": "the most changed O within 4 Å", "neighbours_(and_how_many_O_each_metal_has)": "Zn at 2.01 Å (4 O), In at 2.08 Å (5 O), In at 2.09 Å (5 O)", "from_the_defect_Å": 2.56, "in_the_perfect_film": "Zn at 1.98 Å (4 O), In at 2.06 Å (5 O), In at 2.09 Å (6 O)", "moved_from_there_Å": 0.12, "in_the_perfect_film_in_r²SCAN": {"C_Q_MHz": 3.82, "η": 0.79}, "C_Q_MHz": {"r²SCAN": 3.67, "LAK": 3.45, "HSE06": 3.84}, "η": {"r²SCAN": 0.64, "LAK": 0.61, "HSE06": 0.69}}, {"nucleus": "⁷¹Ga of atom 43", "is": "the nearest metal to an H on metal", "neighbours": "O at 1.81, 1.90 and 1.96 Å; H at 1.62 Å; nearest metal In at 2.99 Å", "from_the_defect_Å": 1.62, "in_the_perfect_film": "O at 1.80, 1.83, 1.90 and 1.97 Å; nearest metal In at 2.94 Å", "moved_from_there_Å": 0.08, "in_the_perfect_film_in_r²SCAN": {"C_Q_MHz": -27.4, "η": 0.63}, "C_Q_MHz": {"r²SCAN": -26.8, "LAK": -27.0, "HSE06": -27.5}, "η": {"r²SCAN": 0.51, "LAK": 0.52, "HSE06": 0.5}}], "other_atoms_within_4_Å": {"columns": "the atom (and its neighbours), its distance from the defect in Å, C_Q in MHz in the perfect film in r²SCAN, the same here in r²SCAN, LAK and HSE06, and η here in r²SCAN", "rows": ["In 16 (5 O and 1 H, was 6 O) 2.01 -225 -321 -320 -341 0.27", "O 158 (In2Ga) 2.50 5.12 -4.89 -4.60 5.12 1.00", "O 114 (In3Ga) 2.68 -3.71 -3.26 -3.10 -3.45 0.96", "O 131 (In2GaZn) 2.71 -2.06 -1.91 -1.81 -2.03 0.63", "Ga 49 (4 O) 2.73 14.7 -21.7 -21.9 -22.7 0.33", "O 128 (In3Ga) 2.75 2.51 -1.80 -1.79 -1.80 0.61", "O 140 (InGaZn) 3.07 5.86 5.54 5.21 5.71 0.56", "O 134 (In3Zn) 3.16 2.23 2.56 2.44 2.66 0.87", "Zn 69 (4 O) 3.17 -26.2 25.5 26.0 -26.2 0.98", "O 89 (InGa2) 3.27 -5.42 -5.13 -4.78 -5.37 0.92", "In 30 (5 O) 3.30 231 228 224 239 0.54", "O 79 (In2GaZn) 3.32 -2.35 -2.63 -2.48 -2.75 0.28", "O 145 (InGa2) 3.49 5.09 4.64 4.37 4.82 0.18", "O 153 (In4) 3.63 -2.46 -2.55 -2.37 -2.69 0.34", "In 3 (5 O) 3.65 -290 267 261 281 0.84", "In 25 (6 O) 3.80 -103 -107 -104 -113 0.07"]}, "run_times": ["r²SCAN ground state, with core levels and field gradients, in VASP, 2 runs (171 atoms): 487 to 950 s each on 16 vCPUs (AMD EPYC).", "LAK ground state, with core levels and field gradients, in VASP (171 atoms): 864 s on 16 vCPUs (AMD EPYC).", "HSE06 ground state, with core levels and field gradients, in VASP (171 atoms): 2,678 s on 16 vCPUs (Intel Xeon)."]}